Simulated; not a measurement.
{"formula": "Tl2PbPaCl8", "space_group": "Pmmm", "property": "refractive index and optical absorption", "method": {"name": "r²SCAN+rVV10 by independent particles, moved to HSE06's gap, without excitons, local fields, phonons or spin–orbit coupling", "program": "dft", "known_error": "We have no test on magnets, and in our tests on 54 other crystals with direct gaps over 1.2 eV, it missed the refractive index measured below the gap by 3% on average."}, "notes": ["Spin–orbit coupling, which is left out, splits a partly filled f shell, and may change the gap and this spectrum markedly.", "The onsets share the error of HSE06's gap. We have no test on such magnets, and in our tests on four magnetic dioxides of actinides HSE06 missed the measured gap by 0.3 eV on average.", "The remaining notes are on the crystal's structure and ground state.", "Few compounds of Pa have been made, so a missing competing phase is likelier than usual.", "A partly filled 5f shell has several states in r²SCAN, and a calculation can end in one that is up to 0.1 eV per atom above the lowest, with another gap and another ranking of the magnetic orders.", "r²SCAN puts the filled 5f levels of protactinium too high and the empty ones too low, so the real gap may be much wider than r²SCAN's, as it was by 1.5 to 2 eV in our tests of three dioxides.", "With spin–orbit coupling a gap in r²SCAN+rVV10 is usually too narrow, so it needn't be nearer the real one than the gap without.", "r²SCAN+rVV10 can choose the wrong magnetic order, or give one to a crystal that really has none."], "caution": "The crystal's structure or ground state is in some doubt; see the notes after the results.", "structure": {"cell": {"a": 4.849, "b": 7.487, "c": 9.674}, "sites": [["Tl", "2q", 0, 0, 0.2436], ["Pb", "1f", 0.5, 0.5, 0], ["Pa", "1h", 0.5, 0.5, 0.5], ["Cl", "2m", 0, 0.2681, 0], ["Cl", "2n", 0, 0.2944, 0.5], ["Cl", "4v", 0.5, 0.2816, 0.2738]], "relaxed_in": "r²SCAN+rVV10", "starting_structure": "a calculated one from the Alexandria database"}, "values": {"refractive_index_at_long_wavelengths": 1.9, "electronic_permittivity": 3.61, "refractive_index_at_589_nm": 1.94, "refractive_index_at_589_nm_by_polarisation": {"along a": 1.93, "along b": 1.95, "along c": 1.94}, "birefringence_at_long_wavelengths": 0.021, "birefringence_at_589_nm": 0.022, "abbe_number": 33, "onset_of_direct_absorption_at_1_per_μm_eV": 4.23, "onset_above_band_gap_eV": 1.15, "onset_of_direct_absorption_at_10_per_μm_eV": 5.32, "direct_absorption_at_589_nm_per_μm": 0, "efficiency_of_an_ideal_solar_cell_0.5_μm_thick_by_direct_absorption_percent": 0.4}, "ground_state": {"method": "r²SCAN+rVV10", "program": "dft", "energy_above_hull_meV_per_atom": 62, "magnetic_order": "antiferromagnetic"}, "notes_on_the_results": {"notes": ["Every transition is moved up by 2.19 eV, which makes the least direct gap 3.09 eV, as in HSE06. That is also its band gap, to within 0.02 eV.", "The transition across r²SCAN+rVV10's least direct gap is forbidden or nearly so: its Kane energy 2|p|²/m is under 0.01 eV. No transition at that point up to 3.0 eV higher has a mean Kane energy of 1 eV.", "Direct absorption that is under 1 per μm, but can still matter in a thick piece, begins at the least direct gap of 3.09 eV.", "Some polarisation reaches 1 per μm at 4.20 eV, and at 4.68 eV all of them do, a spread of 0.49 eV. By axis, it is first reached at 4.20 eV along a, 4.51 eV along b and 4.68 eV along c.", "Up to 10 eV, the mean ε₂, smoothed by 0.1 eV, has a peak of 6.0 at 8.2 eV.", "Sunlight (AM1.5G) offers 1.5 mA/cm² above the band gap of 3.08 eV, of which a film 500 nm thick on a mirror, with no reflection at its front, absorbs 0.1. With only the radiative loss of a perfect absorber with that gap, a film's efficiency would be 0.4%. That is as uncertain as the absorption near the edge.", "The shift exceeds the gap that it corrects, so the strength of the absorption near the edge is uncertain. Where that absorption is strong, the index is uncertain too, even at long wavelengths. In a magnet one shift for all transitions is crude, and those within an ion's own shell, which colour many such crystals, are missing. With Tl, Pb and Pa, spin–orbit coupling could lower the edge by anything from almost nothing to about 1.2 eV, and no value from this spectrum is corrected for that. If p, d or f levels of Tl, Pb and Pa form a band edge, spin–orbit coupling mixes them, which can brighten a weak or forbidden transition, though not one that parity forbids, and can shrink the spread between polarisations. r²SCAN+rVV10 misplaces the f levels of Pa, so the transitions from or to them are unreliable.", "The remaining notes are on the crystal's structure and ground state.", "The crystal's relaxation began in space group P2/m with 12 atoms in the primitive cell, and ended within 0.03 Å of the higher symmetry of space group Pmmm.", "The ground state's moments on protactinium are the spins alone, without the orbital moments that spin–orbit coupling brings. The real moments on protactinium, and their order, may be quite different, or they may vanish."]}, "run_times": {"this_property": ["HSE06 single point with band energies, 2 runs (24 atoms, 20 k-points, bands at 5 k-points, spin-polarised): 9.2 to 25 min each on 32 vCPUs.", "PBEsol+U single point, 2 runs (24 atoms, 4 k-points, spin-polarised): 15 to 27 s each on 4 vCPUs (Intel Xeon).", "PBEsol+U single point (24 atoms, 4 k-points, spin-polarised): 18 s on 16 vCPUs (Intel Xeon).", "PBEsol+U search for the lowest filling of the orbitals (24 atoms, 4 k-points, spin-polarised, light settings): 3.0 min on 4 vCPUs (AMD EPYC).", "r²SCAN+rVV10 single point with independent-particle optics, 2 runs (24 atoms, 63 k-points, spin-polarised): 5.3 min (1 k-point for the optics, 62 empty bands) and 29 min (148 empty bands, k·p interpolation between the k-points) on 16 vCPUs.", "Together these used 28 vCPU-hours."]}}